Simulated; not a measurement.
{"formula": "TiSn2O4", "space_group": "P4_2/mbc", "property": "core-level shift in X-ray photoemission", "of": {"line": "Sn 3d", "reference": "white tin, in space group 141"}, "method": {"name": "r²SCAN without spin–orbit coupling, with a core electron taken out of one atom in a supercell of 56 atoms, and the valence electrons relaxed (ΔSCF). Our own script subtracts the reference crystal's result", "program": "VASP 6.6.1, with our DFT code and pydefect 0.10.1 for a charged supercell's images", "known_error": "In our tests on 16 lines of oxides with a gap, 11 shifts were 0.4 to 1.5 eV above the measured ones, by 1.1 on average, and the others, which were Ti's and those of the narrow-gap Bi₂O₂Se, were up to 0.8 below them."}, "notes": ["The hole leaves the supercell charged. The screening part includes a correction of +0.34 eV for its periodic images, with the electrons' permittivity of 6.4 to 6.7 that our DFT code gives in r²SCAN.", "Counted from the valence band's top, as the known error's measurements of such crystals are too, a shift tells as much of that top as of the atom's charge. Counted from the Fermi level, as most spectra are, the line would lie higher by up to that top's real distance from the conduction band. The top is r²SCAN's, whose error differs between kinds of state, so a small shift between two crystals with unlike tops may be the functional's.", "A positive shift is a higher binding energy than the reference's. The initial-state part is from the level's depth in the ground state, and the screening part is positive where the hole is screened less well than in the reference. Satellites, vibrations and surfaces are left out.", "The level's depth is from the crystal's own cell, and the screening part from two runs of the supercell with the same settings, with the hole and without. There the hole's atom is a species of its own, and the others may have softer PAW files.", "The reference was calculated at its measured structure.", "The remaining notes are on the crystal's structure and ground state.", "The gap in r²SCAN is typically 20 to 30% too narrow, by our tests."], "structure": {"cell": {"a": 8.535, "c": 5.922}, "sites": [["Ti", "4d", 0, 0.5, 0.25], ["Sn", "8h", 0.148, 0.1633, 0], ["O", "8g", 0.3366, 0.8366, 0.25], ["O", "8h", 0.0979, 0.6191, 0]], "relaxed_in": "r²SCAN", "starting_structure": "a calculated one from the Materials Project"}, "values": {"binding_energy_from_the_valence_band_top_eV": 485.39, "binding_energy_shift_eV": 0.49, "initial_state_part_eV": -0.99, "screening_part_eV": 1.48, "counted_from": "the valence band's top", "reference_counted_from": "the Fermi level"}, "ground_state": {"method": "r²SCAN", "program": "our DFT code", "energy_above_hull_meV_per_atom": 23, "magnetic_order": "none"}, "run_times": {"this_property": ["Our DFT code, r²SCAN DFPT permittivity and Born charges with their ground state (28 atoms, 54 k-points, 54-point k-mesh for the density and further k-points of its own for the field's response): 76 s on 16 vCPUs (AMD EPYC).", "pydefect, image-charge correction: 2 s on 4 vCPUs (AMD EPYC).", "Its runs, timed or not, include those on its reference."]}}